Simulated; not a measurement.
{"formula": "Na5PS4F2", "space_group": "Amm2", "property": "refractive index and optical absorption", "method": {"name": "r²SCAN by independent particles, moved to HSE06's gap, without excitons, local fields, phonons or spin–orbit coupling", "program": "dft", "known_error": "In our tests on 54 crystals with direct gaps over 1.2 eV, it missed the refractive index measured below the gap by 3% on average, while Abbe numbers were about a quarter too high, and absorption near the edge was often only half the measured."}, "notes": ["The onsets share the error of HSE06's gap. In our tests on 150 semiconductors to which it gave 1 to 4 eV, HSE06 missed the measured gap by 0.3 eV on average, and was up to about 1 eV too narrow in ionic ones.", "Coordinates of k are in the reciprocal axes of the conventional cell.", "The remaining notes are on the crystal's structure and ground state.", "The gap in r²SCAN is typically 20 to 30% too narrow, by our tests."], "values": {"refractive_index_at_long_wavelengths": 1.82, "electronic_permittivity": 3.3, "refractive_index_at_589_nm": 1.87, "refractive_index_at_589_nm_by_polarisation": {"along a": 1.86, "along b": 1.87, "along c": 1.87}, "birefringence_at_long_wavelengths": 0.011, "birefringence_at_589_nm": 0.014, "abbe_number": 24, "onset_of_direct_absorption_at_1_per_μm_eV": 4.04, "onset_above_band_gap_eV": 0.35, "onset_of_direct_absorption_at_10_per_μm_eV": 5.11, "direct_absorption_at_589_nm_per_μm": 0, "efficiency_of_an_ideal_solar_cell_0.5_μm_thick_by_direct_absorption_percent": 0.1}, "structure": {"cell": {"a": 7.273, "b": 10.63, "c": 6.154}, "sites": [["Na", "2a", 0, 0, 0], ["Na", "8f", 0.2162, 0.2144, 0.3815], ["P", "2b", 0.5, 0, 0.8698], ["S", "4c", 0.266, 0, 0.6815], ["S", "4e", 0.5, 0.1542, 0.0686], ["F", "4d", 0, 0.1957, 0.1212]], "relaxed_in": "r²SCAN", "starting_structure": "a calculated one, made by putting other elements into a structure from the Materials Project or the Crystallography Open Database and relaxing it with the learned potential PET-OMat"}, "ground_state": {"method": "r²SCAN", "program": "dft", "energy_above_hull_meV_per_atom": 38, "magnetic_order": "none"}, "notes_on_the_results": {"notes": ["Every transition is moved up by 0.77 eV, which makes the least direct gap 3.77 eV, as in HSE06. The band gap in HSE06 is 3.68 eV, and without phonons nothing is absorbed between the two.", "The transition across r²SCAN's least direct gap, at a point near k = (0, 1, 0.17), is weak: its Kane energy 2|p|²/m is 0.06 eV, as a mean over polarisations (0.00 along a, 0.18 along b and 0.00 along c). The first transition at that point whose mean Kane energy is 1 eV or more lies 1.36 eV higher.", "Some polarisation reaches 1 per μm at 3.85 eV, and at 4.09 eV all of them do, a spread of 0.24 eV. By axis, it is first reached at 4.09 eV along a, 3.85 eV along b and 4.03 eV along c.", "Up to 11 eV, the mean ε₂, smoothed by 0.1 eV, has peaks of 4.1 at 7.0 eV and 6.1 at 8.6 eV."]}, "run_times": {"this_property": ["HSE06 single point with band energies (12 atoms, 48 k-points, bands at 4 k-points): 24 s on 16 vCPUs (Intel Xeon).", "r²SCAN single point with independent-particle optics (12 atoms, 72 k-points, 36-point k-mesh for the optics, 91 bands, k·p interpolation between the k-points): 40 s on 4 vCPUs (Intel Xeon).", "r²SCAN single point with independent-particle optics (12 atoms, 72 k-points, 1 k-point for the optics, 23 empty bands): 30 s on 4 vCPUs (Intel Xeon).", "Together these used 11 vCPU-minutes."]}}